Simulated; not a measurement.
{"formula": "MgHg2Cd2Se5", "space_group": "I-4m2", "property": "shifts of the vibrations at Γ with pressure", "method": {"name": "harmonic modes at Γ, from force constants by displacements in r²SCAN+rVV10, in cells with 2% less and more volume, with the shape and atoms relaxed", "program": "The DFT code, with our own scripts for the modes and their slopes", "known_error": "In our tests on 14 insulators without moments, half of 62 measured slopes, all under 10 cm⁻¹ per GPa, were met within 0.4, and nine in ten within 1.1."}, "notes": ["A Grüneisen parameter is −d ln ν/d ln V, and a slope is that times the frequency over the bulk modulus, both at zero pressure and 0 K.", "Under 50 cm⁻¹ neither a Grüneisen parameter nor a slope counts as a value, since a small error in the forces can change them much.", "In our tests, two codes' Grüneisen parameters differed by up to 0.15 for lines above 170 cm⁻¹, and mostly by up to 0.4 for those from 90 to 150, and none under 90 was compared. For a line near 90 cm⁻¹ that pressure softens fast, they were −5.9 and −4.4.", "Polar modes are taken at their transverse frequencies.", "The values leave out spin–orbit coupling.", "The remaining notes are on the crystal's structure and ground state.", "Without spin–orbit coupling, a narrow gap in r²SCAN+rVV10 of a compound of Sb, Te, Hg or Tl can be too wide as well as too narrow."], "caution": "Some of these results are doubtful; see the notes after them.", "values": {"highest_mode_slope_cm-1_per_GPa": 6.2, "highest_mode_gruneisen_parameter": 1.11, "least_gruneisen_parameter_of_modes_from_50_cm-1": -2.0, "modes": [{"frequency_cm-1": 13, "symmetry": "E", "allowed_in": "Raman and infrared", "gruneisen_parameter": null, "slope_cm-1_per_GPa": null, "kinetic_energy_and_motion": "Hg 83%"}, {"frequency_cm-1": 25, "symmetry": "E", "allowed_in": "Raman and infrared", "gruneisen_parameter": null, "slope_cm-1_per_GPa": null, "kinetic_energy_and_motion": "Hg 41%, Cd 30%, Se 28%"}, {"frequency_cm-1": 35, "symmetry": "E", "allowed_in": "Raman and infrared", "gruneisen_parameter": null, "slope_cm-1_per_GPa": null, "kinetic_energy_and_motion": "Cd 64%, Se 34%"}, {"frequency_cm-1": 59, "symmetry": "E", "allowed_in": "Raman and infrared", "gruneisen_parameter": -2.0, "slope_cm-1_per_GPa": -2.2, "kinetic_energy_and_motion": "Se 64%, Mg 20%, Cd 16%"}, {"frequency_cm-1": 64, "symmetry": "A1", "allowed_in": "Raman", "gruneisen_parameter": 1.4, "slope_cm-1_per_GPa": 1.6, "kinetic_energy_and_motion": "Hg 40%, Cd 31%, Se 29%"}, {"frequency_cm-1": 70, "symmetry": "B2", "allowed_in": "Raman and infrared", "gruneisen_parameter": 1.4, "slope_cm-1_per_GPa": 1.9, "kinetic_energy_and_motion": "Hg 40%, Se 38%, Cd 17%"}, {"frequency_cm-1": 103, "symmetry": "A1", "allowed_in": "Raman", "gruneisen_parameter": 1.2, "slope_cm-1_per_GPa": 2.4, "kinetic_energy_and_motion": "Hg 53%, Cd 32%"}, {"frequency_cm-1": 136, "symmetry": "E", "allowed_in": "Raman and infrared", "gruneisen_parameter": 2.1, "slope_cm-1_per_GPa": 5.4, "kinetic_energy_and_motion": "Se 77%, Hg 20%"}, {"frequency_cm-1": 147, "symmetry": "B2", "allowed_in": "Raman and infrared", "gruneisen_parameter": 1.4, "slope_cm-1_per_GPa": 4.0, "kinetic_energy_and_motion": "Se 55%, Cd 41%; stretches Cd–Se"}, {"frequency_cm-1": 154, "symmetry": "B2", "allowed_in": "Raman and infrared", "gruneisen_parameter": 1.7, "slope_cm-1_per_GPa": 4.9, "kinetic_energy_and_motion": "Se 76%, Hg 20%"}, {"frequency_cm-1": 157, "symmetry": "E", "allowed_in": "Raman and infrared", "gruneisen_parameter": 1.9, "slope_cm-1_per_GPa": 5.6, "kinetic_energy_and_motion": "Se 81%"}, {"frequency_cm-1": 173, "symmetry": "A1", "allowed_in": "Raman", "gruneisen_parameter": 1.31, "slope_cm-1_per_GPa": 4.3, "kinetic_energy_and_motion": "Se 94%"}, {"frequency_cm-1": 175, "symmetry": "E", "allowed_in": "Raman and infrared", "gruneisen_parameter": 1.87, "slope_cm-1_per_GPa": 6.2, "kinetic_energy_and_motion": "Se 71%, Cd 29%; stretches Cd–Se"}, {"frequency_cm-1": 180, "symmetry": "E", "allowed_in": "Raman and infrared", "gruneisen_parameter": 1.82, "slope_cm-1_per_GPa": 6.2, "kinetic_energy_and_motion": "Se 69%, Cd 30%; stretches Cd–Se"}, {"frequency_cm-1": 180, "symmetry": "B2", "allowed_in": "Raman and infrared", "gruneisen_parameter": 1.42, "slope_cm-1_per_GPa": 4.8, "kinetic_energy_and_motion": "Se 79%, Cd 19%"}, {"frequency_cm-1": 195, "symmetry": "A1", "allowed_in": "Raman", "gruneisen_parameter": 1.2, "slope_cm-1_per_GPa": 4.4, "kinetic_energy_and_motion": "Se 62%, Cd 37%; stretches Cd–Se"}, {"frequency_cm-1": 278, "symmetry": "E", "allowed_in": "Raman and infrared", "gruneisen_parameter": 2.04, "slope_cm-1_per_GPa": 10.7, "kinetic_energy_and_motion": "Mg 76%, Se 24%; stretches Mg–Se"}, {"frequency_cm-1": 298, "symmetry": "B2", "allowed_in": "Raman and infrared", "gruneisen_parameter": 1.11, "slope_cm-1_per_GPa": 6.2, "kinetic_energy_and_motion": "Mg 85%; stretches Mg–Se"}], "bulk_modulus_GPa": 53, "percent_change_of_axes_for_1_percent_of_volume": {"a": 0.32, "c": 0.35}}, "structure": {"cell": {"a": 4.307, "c": 30.334}, "sites": [["Mg", "2a", 0, 0, 0], ["Hg", "4e", 0, 0, 0.1987], ["Cd", "4e", 0, 0, 0.403], ["Se", "2c", 0, 0.5, 0.25], ["Se", "4f", 0, 0.5, 0.0463], ["Se", "4f", 0, 0.5, 0.6473]], "relaxed_in": "r²SCAN+rVV10", "starting_structure": "a calculated one, made by putting other elements into a structure from the Materials Project or the Crystallography Open Database and relaxing it with the learned potential PET-OMat"}, "ground_state": {"method": "r²SCAN+rVV10", "program": "dft", "energy_above_hull_meV_per_atom": 19, "magnetic_order": "none"}, "notes_on_the_results": {"notes": ["The lowest frequency is too near zero to tell whether the crystal would distort, since for such a vibration a real one under 20 cm⁻¹ can't be told from an imaginary one.", "Its harmonic spectrum, by frozen waves, leaves it unsettled whether any mode is imaginary."]}, "run_times": {"this_property": ["r²SCAN+rVV10 relaxation in a fixed cell, 5 runs (10 atoms, 144 k-points): from 12 s (1 step) to 23 s (3 steps) on 16 vCPUs (Intel Xeon), summing to 88 s.", "r²SCAN+rVV10 finite-difference Γ-point phonons with their ground state, 4 runs (10 atoms): from 4.7 min (144 k-points) to 11 min (675 k-points) on 16 vCPUs (Intel Xeon), summing to 33 min.", "Together these used 9.2 vCPU-hours."]}}